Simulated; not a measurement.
{"formula": "MgZrIrIn", "space_group": "F-43m", "property": "point defect", "of": {"defect": "C on In's site"}, "method": {"name": "HSE06 supercell at one k-point, with the atoms held where r²SCAN left them after a search in PBEsol, and corrected for its size", "program": "VASP 6.6.1, with our DFT code for the band gap and the permittivities, and pydefect 0.10.1 for the correction"}, "notes": ["Charges from +1 to −1 were calculated, in a supercell of 52 atoms whose images lie 10.4 Å apart. There, at one mean-value k-point, away from Γ, VASP relaxed eleven defect structures with PBEsol, and then, with r²SCAN, the best at each charge that the defect held. A relaxation stops, often at its first step in the second functional, once it is predicted to gain under 4 meV more in the first or 8 meV in the second, and that gain is counted. One that runs out of steps may have up to 50 meV left. The size correction (after Kumagai and Oba) uses a static permittivity of 36.", "This method has missed carriers that trap themselves on low-spin Co in its oxides, so it may miss one on Ir here, and a level near a band edge may in truth be deeper.", "Only the nearest neighbours are listed, so longer bonds may be left out.", "The remaining notes are on the crystal's structure and ground state.", "In an intermetallic compound, boride, carbide or silicide of a transition metal, the gap in r²SCAN can be too wide as well as too narrow."], "caution": "Some of these results are doubtful; see the notes after them.", "values": {"host_band_gap_eV": 1.1, "stable_charges": [0, -1], "transition_levels": [{"charges": "0/-1", "above_valence_band_eV": null, "below_conduction_band_eV": null}]}, "structure": {"cell": {"a": 6.596}, "sites": [["Mg", "4a", 0, 0, 0], ["Zr", "4c", 0.25, 0.25, 0.25], ["Ir", "4b", 0.5, 0.5, 0.5], ["In", "4d", 0.75, 0.75, 0.75]], "relaxed_in": "r²SCAN", "starting_structure": "a calculated one from the Open Quantum Materials Database"}, "ground_state": {"method": "r²SCAN", "program": "our DFT code", "energy_above_hull_meV_per_atom": 28, "magnetic_order": "none"}, "notes_on_the_results": {"notes": ["VASP then ran HSE06 on three of the defect's structures and on the perfect cell, with the atoms held. Those are the states that were stable in r²SCAN or might become so, and the hybrid hasn't tested any other charge. The valence-band top is the perfect cell's highest level, moved by r²SCAN's step from its k-point to the true top, and the gap of 1.1 eV is HSE06's by our DFT code. These values leave out spin–orbit coupling, which narrows the ground state's gap by 0.02 eV.", "A carrier is widely spread in the hybrid. In so small a cell its exchange with itself and the size correction then make its level too deep, so that isn't settled. In our tests such acceptors came out 0.15 to 0.35 eV deeper than measured.", "As the Fermi level rises through the gap, the defect's charge goes from 0 to −1. (0/−1) isn't settled, and came out 0.17 eV above the valence-band top and 0.93 eV below the conduction-band bottom. No positive state was found to be stable in the gap (though the crossing (+1/0) lies only 0.42 eV inside the valence band).", "Counting from the valence-band top, the study from r²SCAN's energies, in the same gap, has (0/−1) at 0.03 eV.", "At a charge of 0, with one unpaired electron and 44% of the atoms' spin on one Zr and one Ir, it has 2 Ir at 2.03 to 2.06 Å, 3 Mg at 2.11 to 2.21 Å and 1 Zr at 2.11 Å, where In had 4 Mg at 2.86 Å, 4 Ir at 2.86 Å and 6 Zr at 3.30 Å (of which 1 Mg is now 3.97 Å away, 5 Zr are now 3.68 to 4.94 Å away and 2 Ir are now 4.05 Å away), and lies 1.6 Å off the site, and one Mg atom has moved 2.4 Å towards the defect's site. At a charge of −1, it has 1 Zr at 2.07 Å, 2 Ir at 2.09 Å and 3 Mg at 2.11 to 2.19 Å, where In had 4 Mg at 2.86 Å, 4 Ir at 2.86 Å and 6 Zr at 3.30 Å (of which 1 Mg is now 4.00 Å away, 5 Zr are now 3.68 to 4.96 Å away and 2 Ir are now 4.08 Å away), and lies 1.6 Å off the site, and one Mg atom has moved 2.4 Å towards the defect's site.", "At a charge of 0 a carrier has a wide orbital, which in so small a cell gains up to 0.14 eV too much by exchange with itself, so it may be bound that much less."], "on_the_method": {"known_error": "Twenty donors' levels were 0.13 eV from measured ones on average, but the eight deeper than 0.1 eV were 0.3 off and the worst 1.2."}}, "run_times": {"this_property": ["Our DFT code, r²SCAN single point (4 atoms, 5×5×5 k-mesh): 4 s on 4 vCPUs (AMD EPYC).", "Our DFT code, HSE06 single point with band energies (4 atoms, 6×6×6 k-mesh, bands at 2 k-points): 23 s on 16 vCPUs (AMD EPYC).", "Our DFT code, r²SCAN single point with band energies (4 atoms, 7×7×7 k-mesh, bands at 4 k-points): 3 s on 4 vCPUs (AMD EPYC).", "Our DFT code, r²SCAN DFPT Γ-point phonons, permittivity and Born charges with their ground state (4 atoms, 6×6×6 k-mesh, further k-points of its own for the field's response): 15 s on 4 vCPUs (AMD EPYC).", "pydefect, finite-size charge corrections, 12 runs: 2 to 3 s each on 4 vCPUs (AMD EPYC), summing to 25 s.", "Its runs, timed or not, include those on the perfect crystal, and the semilocal search for the defect's structures."]}}